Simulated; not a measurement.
{"formula": "CuAuSe3", "space_group": "Pnma", "property": "Bader charges", "method": {"name": "r²SCAN, with Bader's analysis of the density", "program": "our DFT code", "known_error": "In our tests on over 100 crystals, our DFT code's and VASP's mean charges of an element differed by 0.01 e in the median, and by about 0.3 e at most, in perchlorates, where our DFT code's match a calculation with all the electrons."}, "notes": ["Sites are numbered by element in the order of the structure's list, and are given only where an element's atoms differ by 0.05 e or more.", "A Bader charge is not an oxidation state: in a salt it's usually smaller, and in an alloy it also counts how the atoms share the space.", "Our own script averages the atoms' charges, and gives any maximum of the density on a bond between two like atoms of a non-metal or metalloid to those atoms.", "Electrons between the atoms, as in an electride, count as an atom's unless the density has a maximum there.", "The values leave out spin–orbit coupling."], "structure": {"cell": {"a": 6.56, "b": 8.647, "c": 8.121}, "sites": [["Cu", "4c", -0.0001, 0.25, 0.3901], ["Au", "4a", 0, 0, 0], ["Se", "4c", 0.3606, 0.25, 0.3792], ["Se", "8d", 0.1743, 0.6092, 0.3943]], "relaxed_in": "r²SCAN", "starting_structure": "a calculated one from the Alexandria database"}, "values": {"mean_charges_e": {"Cu": 0.46, "Au": 0.17, "Se": -0.21}, "charges_of_unlike_sites_e": {"Se1": -0.32, "Se2": -0.16}, "mean_basin_volumes_Å3": {"Cu": 14.5, "Au": 23.1, "Se": 25.9}}, "ground_state": {"method": "r²SCAN", "program": "our DFT code", "energy_above_hull_meV_per_atom": 56, "magnetic_order": "none"}, "run_times": {"this_property": ["Our DFT code, r²SCAN single point with Bader charges (20 atoms, 200 k-points): 26 s on 16 vCPUs (AMD EPYC)."]}}